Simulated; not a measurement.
{"series": "Exchange of hydroxide, oxide or water for C₂H₅NO₂, to give Ge(IV) with n × glycinate, at a net charge of −2", "what_changes": "the number of ligands, n", "about": "These values are gathered from the members' own records, and the series may have further members that aren't given here. A pair of members is compared in the methods that have both. The methods disagree on it if two put it in opposite orders, each by more than any stated margin, and it's otherwise too close to tell if one is within that margin. Signs are counted likewise. A percentage is null where the mean size is within the margin. Agreement between methods doesn't show that they're right.", "quantities": [{"quantity": "log₁₀ K of exchange, with 12 outer waters", "methods_and_checks": ["Single points in def2-TZVPD and SMD water, with any CCSD(T) in a local approximation (DLPNO) and near its basis limit, on B3LYP-D4's structures and vibrations of the lowest forms that a learned potential proposed, at 25 °C. Any CCSD(T) has ωB97M-V's outer waters. All methods share their arrangements, which scatter by about 6 kJ/mol a solute, so small differences between members may be chance. We found too few measured constants of this sort to check it. As a rough guide, this is the check of our binding constants. Against 553 binding constants that were measured, or follow from measured constants, ωB97M-V's values with 12 outer waters were 2.5 powers of ten off on average (50% of their mean size), with a mean error of +1.8."], "members": [{"member": "n = 1", "note": "[Ge(OH)₆]²⁻ + C₂H₅NO₂ ⇌ [Ge(C₂H₄NO₂)(OH)₅]²⁻ + H₂O.", "ωB97M-V": 1.4, "PBE0-D3(BJ)": 0.9, "r²SCAN-D4": -0.3, "CCSD(T)": 2.1}, {"member": "n = 2", "note": "[Ge(C₂H₄NO₂)(OH)₅]²⁻ + C₂H₅NO₂ ⇌ [Ge(C₂H₄NO₂)₂(OH)₄]²⁻ + H₂O.", "ωB97M-V": -2.0, "PBE0-D3(BJ)": -2.0, "r²SCAN-D4": -3.8}], "agreement": {"margin": 0.5, "all methods": {"on_each_member's_sign": {"agree": 1, "disagree": 0, "too_close_to_tell": 1}, "on_each_pair's_order": {"agree": 1, "disagree": 0}}, "PBE0-D3(BJ) against ωB97M-V": {"on_each_member's_sign": {"agree": 2, "disagree": 0}, "on_each_pair's_order": {"agree": 1, "disagree": 0}, "mean_difference": -0.25, "mean_absolute_difference_as_percent_of_the_mean_size": 14.7, "mean_absolute_difference_in_changes_between_members_as_percent_of_their_mean_size": 14.7}, "r²SCAN-D4 against ωB97M-V": {"on_each_member's_sign": {"agree": 1, "disagree": 0, "too_close_to_tell": 1}, "on_each_pair's_order": {"agree": 1, "disagree": 0}, "mean_difference": -1.75, "mean_absolute_difference_as_percent_of_the_mean_size": 102.9, "mean_absolute_difference_in_changes_between_members_as_percent_of_their_mean_size": 2.9}}}, {"quantity": "log₁₀ K of exchange, with no outer waters", "methods_and_checks": ["Single points in def2-TZVPD and SMD water, with any CCSD(T) in a local approximation (DLPNO) and near its basis limit, on B3LYP-D4's structures and vibrations of the lowest forms that a learned potential proposed, at 25 °C. Each species' form was chosen by ωB97M-V, allowing for outer waters, and so needn't be its lowest without them, or in another method. We found too few measured constants of this sort to check it. As a rough guide, this is the check of our binding constants. Against 553 binding constants that were measured, or follow from measured constants, ωB97M-V's values with no outer waters were 9.3 powers of ten off on average (185% of their mean size), with a mean error of +9.3."], "members": [{"member": "n = 1", "note": "[Ge(OH)₆]²⁻ + C₂H₅NO₂ ⇌ [Ge(C₂H₄NO₂)(OH)₅]²⁻ + H₂O.", "ωB97M-V": 5.2, "PBE0-D3(BJ)": 5.3, "r²SCAN-D4": 4.6, "LC-ωPBE-D3(BJ)": 5.2, "CCSD(T)": 5.8}, {"member": "n = 2", "note": "[Ge(C₂H₄NO₂)(OH)₅]²⁻ + C₂H₅NO₂ ⇌ [Ge(C₂H₄NO₂)₂(OH)₄]²⁻ + H₂O.", "ωB97M-V": 1.8, "PBE0-D3(BJ)": 2.3, "r²SCAN-D4": 1.1, "LC-ωPBE-D3(BJ)": 2.3}], "agreement": {"margin": 0.5, "all methods": {"on_each_member's_sign": {"agree": 2, "disagree": 0}, "on_each_pair's_order": {"agree": 1, "disagree": 0}}, "PBE0-D3(BJ) against ωB97M-V": {"on_each_member's_sign": {"agree": 2, "disagree": 0}, "on_each_pair's_order": {"agree": 1, "disagree": 0}, "mean_difference": 0.3, "mean_absolute_difference_as_percent_of_the_mean_size": 8.6, "mean_absolute_difference_in_changes_between_members_as_percent_of_their_mean_size": 11.8}, "r²SCAN-D4 against ωB97M-V": {"on_each_member's_sign": {"agree": 2, "disagree": 0}, "on_each_pair's_order": {"agree": 1, "disagree": 0}, "mean_difference": -0.65, "mean_absolute_difference_as_percent_of_the_mean_size": 18.6, "mean_absolute_difference_in_changes_between_members_as_percent_of_their_mean_size": 2.9}, "LC-ωPBE-D3(BJ) against ωB97M-V": {"on_each_member's_sign": {"agree": 2, "disagree": 0}, "on_each_pair's_order": {"agree": 1, "disagree": 0}, "mean_difference": 0.25, "mean_absolute_difference_as_percent_of_the_mean_size": 7.1, "mean_absolute_difference_in_changes_between_members_as_percent_of_their_mean_size": 14.7}}}, {"quantity": "the product's shortest bond from the centre to that ligand, in Å", "methods_and_checks": ["B3LYP-D4 in C-PCM water, with no outer waters. Each species' form was chosen by ωB97M-V, allowing for outer waters, and so needn't be its lowest without them, or in another method."], "members": [{"member": "n = 1", "note": "In [Ge(C₂H₄NO₂)(OH)₅]²⁻.", "B3LYP-D4": 2.196}, {"member": "n = 2", "note": "In [Ge(C₂H₄NO₂)₂(OH)₄]²⁻.", "B3LYP-D4": 2.072}]}]}